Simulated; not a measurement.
{"formula": "Sc5Au2Sb", "space_group": "I4/mcm", "property": "electric field gradients and quadrupole couplings", "method": {"name": "r²SCAN", "program": "dft", "known_error": "These runs use's own PAW data, which differ from the ground state's."}, "notes": ["The gradients are for atoms at rest. Vzz is the tensor's principal value of largest size. A coupling is the size of eQVzz/h, for the isotope's tabulated quadrupole moment Q (Stone, IAEA, INDC(NDS)-0833, 2021). A site's number counts its element's sites in the structure's order.", "Spin–orbit coupling is left out, which can move the gradients at and beside Au and Sb. In our tests it moved some heavy elements' by next to nothing, and Bi's in Bi₂Se₃ by over half."], "caution": "Some of these results are doubtful; see the notes after them.", "structure": {"cell": {"a": 7.605, "c": 12.089}, "sites": [["Sc", "4c", 0, 0, 0], ["Sc", "16l", 0.1557, 0.6557, 0.1425], ["Au", "8h", 0.3623, 0.8623, 0], ["Sb", "4a", 0, 0, 0.25]], "relaxed_in": "r²SCAN", "starting_structure": "a guess, made by putting other elements into a known structure and scaling its cell"}, "values": {"sites": {"Sc1": {"Vzz_1e21_V_per_m2": 4.42, "asymmetry": 0.0, "isotope": "45Sc", "quadrupole_coupling_size_MHz": 23.5, "highest_NQR_line_MHz": 5.04}, "Sc2": {"Vzz_1e21_V_per_m2": -1.27, "asymmetry": 0.54, "isotope": "45Sc", "quadrupole_coupling_size_MHz": 6.76, "highest_NQR_line_MHz": 1.4}, "Au": {"Vzz_1e21_V_per_m2": -20.8, "asymmetry": 0.98, "isotope": "197Au", "quadrupole_coupling_size_MHz": 275, "highest_NQR_line_MHz": 158}, "Sb": {"Vzz_1e21_V_per_m2": -7.93, "asymmetry": 0.0, "isotope": "121Sb", "quadrupole_coupling_size_MHz": 104, "highest_NQR_line_MHz": 31.2}}}, "ground_state": {"method": "r²SCAN", "program": "dft", "energy_above_hull_meV_per_atom": 30, "magnetic_order": "none"}, "notes_on_the_results": {"notes": ["By Löwdin's projections in the DFT code, Au's d orbitals hold 9.52 electrons, and dxy + dx²−y² − (dxz + dyz)/2 − dz² is +0.02, with z along the axis of Vzz. These counts move charge from anions to cations, so they compare only between sites with like neighbours, and to about 0.03 electron. A positive imbalance makes Vzz more positive, but uneven p orbitals, which aren't counted, often outweigh it.", "The gradient at Au is less sure than the known error says. Those of linear gold(I) were 11 to 38% too small, and those of square-planar gold(III) up to 1.9 mm/s off, most of all where the measured one is near zero.", "At Sc1, Sc2 and Sb, a coarser mesh of k-points may change the gradient by up to a quarter, or by 0.04 × 10²¹ V/m² where it is small.", "Where the asymmetry is near 1, Vzz's sign and axis say little."]}, "run_times": {"this_property": ["r²SCAN single point with electric field gradients (16 atoms, 600 k-points): 41 s on 4 vCPUs (AMD EPYC).", "r²SCAN single point with electric field gradients on a coarser k-mesh as a check (16 atoms, 245 k-points): 52 s on 4 vCPUs (Intel Xeon).", "r²SCAN single point (16 atoms, 245 k-points): 57 s on 4 vCPUs (Intel Xeon).", "Together these used 10 vCPU-minutes."]}}